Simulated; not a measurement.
{"formula": "Bi2NiPdO6", "space_group": "P2_1/c", "property": "effective masses", "method": {"name": "r²SCAN+U without spin–orbit coupling or phonons, as the bare bands' conductivity masses, averaged over each edge's carriers at 300 K", "program": "The DFT code and BoltzTraP2 26.3.1", "known_error": "We have no test on magnets, whose masses depend strongly on the functional and the U."}, "notes": ["A carrier's mass is the harmonic mean over directions.", "The distance to the next band is the least at one k-point, among the states within 0.1 eV of the edge.", "Spin–orbit coupling on its heavy atoms can change the masses markedly.", "The moments are held in their order, which a real crystal may have lost at 300 K. Another order, even of nearly the same energy, can halve or double a heavy mass.", "These masses can depend strongly on the U, and with the same U two codes differed by a quarter in one of our tests. Real carriers in such a crystal may hop as small polarons, which are left out.", "The remaining notes are on the crystal's structure and ground state.", "In our tests on oxides of divalent Mn or Ni, the gap in r²SCAN with a U was mostly too narrow, by up to 1.8 eV.", "r²SCAN+U can choose the wrong magnetic order, or give one to a crystal that really has none."], "caution": "Some of these results are doubtful; see the notes after them.", "values": {"electron_mass_mₑ": 1.3, "electron_masses_by_direction_mₑ": {"at 6° from c": 1.1, "at 6° from the normal to the bc plane": 1.3, "along b": 1.4}, "electron_density_of_states_mass_mₑ": 2.7, "effective_density_of_conduction_states_at_300_K_per_cm3": 1.1e+20, "distance_to_the_next_conduction_band_of_its_spin_eV": 0.0, "hole_mass_mₑ": 2.8, "hole_masses_by_direction_mₑ": {"at 12° from c": 1.5, "at 12° from the normal to the bc plane": 4.5, "along b": 6.3}, "hole_density_of_states_mass_mₑ": 5.1, "effective_density_of_valence_states_at_300_K_per_cm3": 2.9e+20, "distance_to_the_next_valence_band_of_its_spin_eV": 0.0}, "structure": {"cell": {"a": 5.45, "b": 5.76, "c": 9.446, "beta": 124.27}, "sites": [["Bi", "4e", 0.2419, 0.0644, 0.7338], ["Ni", "2a", 0, 0, 0], ["Pd", "2d", 0.5, 0, 0.5], ["O", "4e", 0.1563, 0.0383, 0.2542], ["O", "4e", 0.2092, 0.6818, 0.0266], ["O", "4e", 0.3554, 0.2175, 0.0616]], "relaxed_in": "r²SCAN+U (U = 2.4 eV on Ni)", "starting_structure": "a calculated one from the Alexandria database"}, "ground_state": {"method": "r²SCAN+U", "program": "dft", "energy_above_hull_meV_per_atom": 25, "magnetic_order": "antiferromagnetic"}, "notes_on_the_results": {"notes": ["Two bands of one spin meet at the conduction bottom.", "The gap of these bands, 0.98 eV, is well under HSE06's, 1.81, but HSE06 can overstate the gaps of such compounds, so either may be the nearer.", "The magnetic cell is twice as large as the crystal's primitive cell. That folds the bands, so the next band can be the same one, brought from another wavevector."]}, "run_times": {"this_property": ["r²SCAN+U single point with band energies, 9 runs (40 atoms, 80 k-points, spin-polarised): from 47 s (bands at 1 k-point) to 3.1 min (bands at 257 k-points) on 16 vCPUs (AMD EPYC), summing to 21 min.", "BoltzTraP2, band interpolation and Boltzmann transport (40 atoms, 24 bands, 558 irreducible k-points): 28 s on 4 vCPUs (AMD EPYC).", "Together these used 5.5 vCPU-hours."]}}